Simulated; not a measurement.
{"formula": "CdMn2Br6", "space_group": "P-31m", "property": "band gap", "method": {"name": "HSE06, without phonons or spin–orbit coupling", "program": "dft"}, "notes": ["Whether the gap is direct is judged in the zone of the magnetic cell, which is twice as large as the crystal's primitive cell and folds its bands.", "Excitations within a partly filled d shell can absorb light far below this gap.", "The remaining notes are on the crystal's structure and ground state.", "r²SCAN+U+rVV10 can choose the wrong magnetic order, or give one to a crystal that really has none."], "values": {"band_gap_eV": 4.05, "gap_type": "direct", "least_direct_gap_eV": 4.05, "sizes_of_the_largest_moments_within_atomic_spheres_μB": {"Mn": 4.57}}, "structure": {"cell": {"a": 6.758, "c": 6.264}, "sites": [["Cd", "1a", 0, 0, 0], ["Mn", "2c", "1/3", "2/3", 0], ["Br", "6k", 0.3418, 0, 0.2449]], "relaxed_in": "r²SCAN+U+rVV10 (U = 1.7 eV on Mn)", "starting_structure": "a calculated one, made by putting other elements into a structure from the Materials Project or the Crystallography Open Database and relaxing it with the learned potential PET-OMat"}, "ground_state": {"method": "r²SCAN+U+rVV10", "program": "dft", "energy_above_hull_meV_per_atom": 2, "band_gap_eV": 3.41, "magnetic_order": "antiferromagnetic"}, "notes_on_the_results": {"on_the_method": {"known_error": "We have no test on such salts of divalent manganese, and in our tests on ten ionic halides without moments, to which it gave 4 to 6 eV, HSE06 was 1.1 to 2.6 eV narrower than the measured band gap."}}, "run_times": {"this_property": ["HSE06 single point with band energies (18 atoms, 12 k-points, bands at 4 k-points, spin-polarised): 1.7 min on 16 vCPUs (Intel Xeon)."]}}